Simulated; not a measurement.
{"formula": "SrAg10In2", "space_group": "Fmmm", "property": "plasma frequency and Fermi velocity", "method": {"name": "r²SCAN", "program": "The DFT code and BoltzTraP2 26.3.1", "known_error": "In our tests on 28 metals, its plasma frequencies missed the measured ones by 13% in the median and were mostly too high, most of all in the magnets Fe and FeSn, at 1.7 and 2.6 times the measured."}, "notes": ["BoltzTraP2 interpolated the bands from 2835 irreducible k-points. The sums over the Fermi surface are at 300 K, without spin–orbit coupling. The plasma frequency is Drude's, unscreened. All electrons are taken to have one mean free path λ, which isn't calculated. Correlations that make electrons heavier are left out."], "structure": {"cell": {"a": 5.616, "b": 13.329, "c": 14.004}, "sites": [["Sr", "4a", 0, 0, 0], ["Ag", "8e", 0.25, 0.25, 0], ["Ag", "16m", 0, 0.1105, 0.3923], ["Ag", "16m", 0, 0.1817, 0.1723], ["In", "8d", 0.25, 0, 0.25]], "relaxed_in": "r²SCAN", "starting_structure": "a calculated one from the Alexandria database"}, "values": {"plasma_frequency_eV": 5.25, "rms_fermi_velocity_1e5_m_per_s": 8.7, "resistivity_times_mean_free_path_1e-16_ohm_m2": 16.3, "lowest_plasma_frequency_eV": 4.9, "highest_plasma_frequency_eV": 5.56, "resistivity_times_mean_free_path_along_best_axis_1e-16_ohm_m2": 14.7, "resistivity_times_mean_free_path_along_worst_axis_1e-16_ohm_m2": 18.8}, "ground_state": {"method": "r²SCAN", "program": "dft", "energy_above_hull_meV_per_atom": 62, "magnetic_order": "none"}, "notes_on_the_results": {"notes": ["The plasma frequency is 5.56 eV along b, 5.27 along a and 4.90 along c, with a root mean square of 5.25. On their own k-mesh, these sums have 0.28 states per eV and atom at the Fermi level.", "The resistivity times λ is 14.7 × 10⁻¹⁶ Ω m² along b, 16.0 along a and 18.8 along c, with a harmonic mean of 16.3."]}, "run_times": {"this_property": ["r²SCAN single point with band energies, 13 runs (13 atoms, 160 k-points): from 21 s to 1.7 min (both of those: bands at 320 k-points) on 16 vCPUs, summing to 9.4 min.", "BoltzTraP2, band interpolation and Boltzmann transport, 5 runs (13 atoms, 6 bands): from 6 s (69 irreducible k-points) to 52 s (2,835 irreducible k-points) on 4 vCPUs (AMD EPYC), summing to 83 s.", "Together these used 2.6 vCPU-hours."]}}